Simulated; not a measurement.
{"formula": "Ti5Co2Zn4", "space_group": "Pbam", "property": "altermagnetism and spin splitting", "method": {"name": "r²SCAN", "program": "The DFT code and BoltzTraP2 26.3.1", "known_error": "Its classing of a given order agreed with a second analysis for all 137 antiferromagnets in our tests, and r²SCAN overstated the largest splitting by 40% in the one metal that we set against photoemission (Yang et al., arXiv:2405.12575)."}, "notes": ["The remaining notes are on the crystal's structure and ground state.", "r²SCAN puts the magnetic metals Cr, Fe and Co too low in energy beside many of their compounds, so one that has been made can seem unstable, most of all where that element is among its competing phases.", "r²SCAN can give a metal moments that are too large, or that the real one lacks, and can choose the wrong order."], "caution": "Some of these results are doubtful; see the notes after them.", "values": {"is_altermagnet": true, "largest_spin_moment_within_a_sphere_μB": 0.78, "wave_type": "d", "mean_splitting_in_the_top_1_eV_of_filled_states_eV": 0.022, "mean_splitting_in_the_bottom_1_eV_of_empty_states_eV": 0.017, "largest_splitting_in_those_filled_states_eV": 0.204, "largest_spin_polarisation_of_a_current_percent": 16, "is_clearly_below_other_sorts_of_order": false, "best_other_order_less_best_altermagnet_meV_per_magnetic_atom": 1.7}, "structure": {"cell": {"a": 6.804, "b": 15.892, "c": 2.937}, "sites": [["Ti", "2a", 0, 0, 0], ["Ti", "4g", 0.1368, 0.4205, 0], ["Ti", "4g", 0.2345, 0.7203, 0], ["Co", "4h", 0.0526, 0.3081, 0.5], ["Zn", "4h", 0.0565, 0.8495, 0.5], ["Zn", "4h", 0.2028, 0.5709, 0.5]], "relaxed_in": "r²SCAN", "starting_structure": "a calculated one from the Alexandria database"}, "ground_state": {"method": "r²SCAN", "program": "dft", "energy_above_hull_meV_per_atom": 15, "magnetic_order": "antiferromagnetic", "kind_of_order_is_decided_in_this_method": false}, "notes_on_the_results": {"notes": ["Those differ slightly, which adds to the error of any difference between the runs, and can by itself fail a check.", "In the calculated order, spins are parallel out to 2.94 Å, and opposed in all of the Co–Co pairs at 3.87 Å and in all of the Co–Ti1 pairs at 4.55 Å. That leaves out the Ti atoms with smaller moments. An element's sites are numbered as they come in the structure. The real crystal's pattern can be another.", "It is an altermagnet, of d-wave type. No translation or inversion takes one spin's atoms to the other's, but a twofold screw rotation does. So the two spins' bands are split, with a sign that changes across two surfaces through Γ. Of the orders that were searched, the best that isn't an altermagnet lies within 4 meV per magnetic atom of it, which is too close to rank. That compares the best order of each sort on the structure and k-points of the search's rougher runs, and so leaves out what each gains by relaxing. An order that alternates from cell to cell is no altermagnet. For each of the 7 distinct ways to double the cell, the one that is most like this order was also run, with no atom moved from this order's own relaxed structure. The lowest of those, which alternates across the (010) planes, lies within 4 meV per magnetic atom of it, which is too close to rank. The energy that is given for the best other order counts the lowest of the doubled cells too.", "The splittings leave out spin–orbit coupling, and are between each band and the same band of the other spin at its k-point. A mean splitting is over a mesh of 251 k-points that is skewed to keep off the planes where symmetry allows no splitting. The largest splitting found in the top 1 eV of the filled states is 0.20 eV, between −0.41 and −0.21 eV from the Fermi level, at a point near k = (0.38, 0.27, 0.24). Bands are paired in order of energy, which understates a splitting where they cross. By BoltzTraP2, at 300 K and with one relaxation time for both spins, a current is polarised by up to 16%, one way roughly along [3 1 0] and the other way roughly along [3 −1 0]. Here k is in the reciprocal axes of the conventional cell.", "The remaining notes are on the crystal's structure and ground state.", "The magnetic order is undecided, since the lowest states are too close to rank with confidence."]}, "run_times": {"this_property": ["r²SCAN single point with band energies (22 atoms, 324 k-points, bands at 125 k-points, spin-polarised): 64 s on 16 vCPUs (AMD EPYC).", "BoltzTraP2, band interpolation and Boltzmann transport for one spin (22 atoms, 13 bands, 176 irreducible k-points): 3 s on 16 vCPUs (AMD EPYC).", "r²SCAN single point, 4 runs (spin-polarised): from 56 s to 1.7 min (both of those: 44 atoms, 80 k-points) on 16 vCPUs, summing to 5.2 min.", "r²SCAN single point, 4 runs (44 atoms, 80 k-points, spin-polarised): 10 to 17 min each on 16 vCPUs (AMD EPYC), summing to 54 min.", "Together these used 16 vCPU-hours."]}}